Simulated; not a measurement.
{"step": "CO* → C* + O*", "face": "δ-Ni₂Si(100)", "about": "Part of a network of reactions for the thermal atomic layer deposition of Ni2Si on itself. The slab was cut from the crystal at rev-vdW-DF2's lattice (a = 5.016, b = 3.715, c = 7.040 Å), and is 6.9 Å thick, with its lowest 44% of atoms held and Ni outermost. In rev-vdW-DF2 it had the lowest surface energy, by only 1 to 3%, of 57 endings of 9 low-index faces that aren't polar, each in its smallest cell, at chemical potentials midway between those of the film's equilibria with its two neighbouring solids. In rev-vdW-DF2's tests of this slab with Cl, CO and an adatom, a finer k-mesh than the energies' moved an energy of adsorption by up to 0.007 eV (0.5%), a wider cell (where the site was the same) by 0.009 eV (0.7%), and more held layers by 0.07 eV (5.0%), where the percentages are of those energies' mean size. The film is taken to be this form of the crystal, though it may grow in another, or be amorphous.", "method": "Plane-wave PAW DFT in our DFT code. rev-vdW-DF2 made the structures and vibrations, from starts that learned potentials proposed, and r²SCAN+rVV10, optB88-vdW and RPBE are single points on those structures. optB88-vdW is close kin to rev-vdW-DF2, so their agreement shows little, and RPBE has no dispersion, so it binds large fragments too weakly. A star marks what is adsorbed. Each fragment is alone in its cell on a clean face, where a film that grows is crowded and rough. Energies are electronic, with no zero-point energy unless they say so. The slab is Ni48Si24, with its lowest 32 atoms held, in a cell of 1.05 nm² by 22.5 Å, with a dipole correction. Its k-mesh is 2×2 shifted for structures and 3×3 for energies, which are extrapolated from a Gaussian smearing of 0.2 eV. Each energy had a search for lower electronic states. rev-vdW-DF2's also tested for a magnet, and the other methods have spin only where it found one. Wavenumbers are with the slab held still, so by the reduced mass the stretch of a bond to one of its atoms is too low, by up to about half where that atom is much the lighter. Reactants and products are each at their lowest found, and apart, from runs that aren't among those timed here. Free molecules and solids were relaxed in rev-vdW-DF2 too, in cells and meshes of their own, and each method has one cutoff for them and the slab. Atoms count as bonded within 1.22 times the sum of their covalent radii plus 0.1 Å, and hollows of different stacking aren't told apart.", "search": "The learned potential PET-MAD began 18 scans and 40 guesses with the bonds half made, and refined the lowest, which it also tried at 24 other places. Another learned potential climbed from 32 copies of the lowest tops. DFT tried 3 of the lowest paths, and a lower one may exist. Moves between sites and conformers are taken to be faster than the step. One calculator jumped between all these structures, which is the likely cause of any warning on its trajectory's energy.", "known_errors": ["Against 15 barriers of small molecules on Ru, Rh, Ir and NiAl, derived from measurements (three are those of functionals that match molecular beams, one of them RPBE), the mean absolute error was 0.41 eV (46% of the mean size) in rev-vdW-DF2, 0.50 (55%) in r²SCAN+rVV10, 0.35 (39%) in optB88-vdW and 0.16 (18%) in RPBE. On average rev-vdW-DF2 put the 7 from the gas 0.56 eV (77%) too low, the 5 splittings on the surface 0.29 eV (31%) too low and the 3 recombinations 0.28 eV (22%) too high. In rev-vdW-DF2, 29 differences between them of over 0.2 eV (0.87 on average) were 58% off, and 86% had the right sign. So rev-vdW-DF2 missed our pass mark (0.2 eV and 25%, with differences under 50% off and 85% right in sign). RPBE met it. Trends between faces are barely tested. No measured case had a halogen, a precursor or a large ligand, or was on Mo or a silicide.", "A random 162 steps were searched again on PET-MAD alone, about three times as hard and from another seed. In rev-vdW-DF2 its top was over 0.1 eV lower (about 14% of a typical barrier) in 24, and that much higher in 11. Only 10 of the lower ones were converged saddles that lead to the products, and those were at most 0.5 eV lower.", "As a test of the program alone, VASP made r²SCAN+rVV10 single points on the same structures for 1099 steps of smaller fragments without spin. Its barriers differed from our DFT code's by a mean 0.004 eV (0.6% of their mean size), and by at most 0.03."], "outcome": "The top is a saddle that was converged on DFT's forces, with a negative curvature along its mode. DFT relaxations from its two sides gave the structures before and after it. Those could stop at 0.05 eV/Å, so either may be a shelf and no true minimum.", "top_above_the_reactants_eV": {"rev-vdW-DF2": 2.29, "r²SCAN+rVV10": 2.31, "optB88-vdW": 2.23, "RPBE": 2.73, "range": "0.50 eV, 21% of their mean size (0.08 eV without RPBE)"}, "top_above_the_free_molecule_eV": {"rev-vdW-DF2": 0.45, "r²SCAN+rVV10": 0.3, "optB88-vdW": 0.45, "RPBE": 1.23, "range": "0.93 eV, 153% of their mean size (0.15 eV without RPBE)", "signs": "agree"}, "reaction_energy_eV": {"rev-vdW-DF2": 1.3, "r²SCAN+rVV10": 1.13, "optB88-vdW": 1.38, "RPBE": 1.65, "range": "0.52 eV, 38% of their mean size (0.25 eV without RPBE)", "signs": "agree"}, "rates": {"about": "By transition-state theory, at kT/h over the highest in free energy of the top and the two sides, with no tunnelling, diffusion or count of equivalent paths. Where two fragments meet, a constant is per site, and is to be multiplied by both coverages. The adsorbate's atoms vibrate harmonically on a rigid slab, with imaginary modes and those under 50 cm⁻¹ raised to that, which understates the entropy of what is loosely bound.", "°C": [200, 300, 400], "forward": {"rev-vdW-DF2_zero_point_change_to_the_top_eV": -0.05, "rev-vdW-DF2_prefactor_over_the_top_at_300_°C_per_s": "2.7e+11", "log10_rate_constant_per_s": {"rev-vdW-DF2": [-12.4, -8.3, -5.4], "r²SCAN+rVV10": [-12.7, -8.5, -5.5], "optB88-vdW": [-11.8, -7.8, -4.9], "RPBE": [-17.1, -12.1, -8.7], "range": [5.3, 4.3, 3.8], "range_without_RPBE": [0.9, 0.7, 0.6]}}, "backward": {"rev-vdW-DF2_zero_point_change_to_the_top_eV": -0.01, "rev-vdW-DF2_prefactor_over_the_top_at_300_°C_per_s": "4.1e+12", "log10_rate_constant_per_s": {"rev-vdW-DF2": [2.2, 4.0, 5.3], "r²SCAN+rVV10": [0.2, 2.4, 3.9], "optB88-vdW": [3.6, 5.2, 6.3], "RPBE": [1.2, 3.2, 4.6], "range": [3.4, 2.8, 2.4], "range_without_RPBE": [3.4, 2.8, 2.4]}}, "from_the_gas": {"about": "Of an ideal gas that is trapped at every collision, and then either leaves or takes this step, on 15 sites a nm².", "collisions_per_site_and_s_at_10_Pa": [15000.0, 14000.0, 13000.0], "log10_chance_per_collision": {"rev-vdW-DF2": [-9.1, -8.2, -7.6], "r²SCAN+rVV10": [-7.5, -6.9, -6.4], "optB88-vdW": [-9.1, -8.2, -7.5], "RPBE": [-17.4, -15.0, -13.3], "range": [9.9, 8.1, 6.9], "range_without_RPBE": [1.6, 1.3, 1.2]}}}, "in_rev-vdW-DF2": {"apart": {"CO*": "C to 1 Ni", "C*": "C to 3 Ni and 1 Si", "O*": "O to 1 Ni and 1 Si"}, "along_the_path": {"before": {"eV_against_the_top_on_the_structures_mesh": -0.65, "parting_C1–O2_Å": 1.36, "bonded": "C to 3 Ni and 1 Si; O to 1 Si"}, "top": {"eV_against_the_top_on_the_structures_mesh": 0.0, "parting_C1–O2_Å": 1.96, "bonded": "C to 3 Ni and 1 Si; O to 1 Ni and 1 Si"}, "after": {"eV_against_the_top_on_the_structures_mesh": -0.36, "parting_C1–O2_Å": 2.77, "bonded": "C to 3 Ni and 1 Si; O to 1 Ni and 1 Si"}}, "at_the_top": {"bonds_to_the_slab_Å": {"C1–Ni(s)": [1.82, 1.84, 1.88], "C1–Si(s)": [1.91], "O2–Si(s)": [1.66], "O2–Ni(s)": [2.05]}, "bader_charge_e": -2.12, "bader_charges_e": {"C1": -0.91, "O2": -1.21}, "work_function_eV": {"clean": 4.95, "with_it": 5.14}, "d_band_centre_of_the_bonded_atoms_when_clean_eV": -1.65, "largest_move_of_a_slab_atom_Å": 0.9, "wavenumbers_cm-1": "278i 296 320 578 624 687", "structure_Å": "C1 0.00 0.00 -0.28; O2 -0.25 1.71 0.66; Ni(s) 0.69 0.61 -1.91; Si(s) -1.24 -1.38 0.21; Ni(s) 1.16 -1.38 -0.52; Ni(s) -1.52 0.92 -0.73; Si(s) 0.31 2.80 -0.46"}}, "notes": ["No barrier was sought between the gas and its adsorbed state."], "notes_on_the_results": {"doubts": ["The top moves an atom of the slab by 0.9 Å, so it doesn't simply lie on the face as that was cut."]}, "run_times": ["a search for a fragment's poses with the learned potential PET-MAD (74 atoms): 213 s on 16 vCPUs (AMD EPYC).", "a search for a step's saddles with the learned potential PET-MAD (74 atoms): 425 s on 16 vCPUs (Intel Xeon).", "rev-vdW-DF2 search for a saddle and its ends in our DFT code, with the learned potential PET-MAD choosing the steps, 2 runs (74 atoms): 224 to 380 s each on 16 vCPUs (AMD EPYC).", "rev-vdW-DF2 relaxation of a slab in our DFT code (72 atoms): 23 s on 16 vCPUs (AMD EPYC).", "rev-vdW-DF2 single point on a slab in our DFT code, with a search for lower electronic states, 3 runs (72 to 74 atoms): 21 to 1,067 s each on 16 vCPUs (AMD EPYC, Intel Xeon).", "r²SCAN+rVV10 single point on a slab in our DFT code, with a search for lower electronic states, 2 runs (72 to 74 atoms): 89 to 216 s each on 16 vCPUs (AMD EPYC).", "optB88-vdW single point on a slab in our DFT code, with a search for lower electronic states, 2 runs (72 to 74 atoms): 32 to 66 s each on 16 vCPUs (AMD EPYC).", "RPBE single point on a slab in our DFT code, with a search for lower electronic states, 2 runs (72 to 74 atoms): 26 to 29 s each on 16 vCPUs (AMD EPYC).", "searches for saddles and their ends with a learned potential, and not DFT (74 atoms): 6 s on one shared H100.", "rev-vdW-DF2 force constants of an adsorbate by finite differences in our DFT code (74 atoms): 202 s on 16 vCPUs (Intel Xeon)."]}